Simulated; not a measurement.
{"series": "Responses to fields and strains: Fluorite oxides with 2 Sc on cation sites and 1 anion vacancy, in a cell of 32 formula units, as a (111) film at -1% strain", "what_changes": "the host", "about": "These values are gathered from the members' own records, and the series may have further members that aren't given here. A pair of members is compared in the methods that have both. The methods disagree on it if two put it in opposite orders, each by more than any stated margin, and it's otherwise too close to tell if one is within that margin. Signs are counted likewise. A percentage is null where the mean size is within the margin. Agreement between methods doesn't show that they're right.", "quantities": [{"quantity": "the polar phase's static permittivity normal to the film", "methods_and_checks": ["DFT, for one domain at 0 K, from structures that the learned potential PET-MAD proposed. Each functional has its own relaxations. Against measurements, the static permittivity of stress-free cells in r²SCAN+rVV10 had errors of −31 to +145% (8 values) in HfO2 and its alloys and −11 to +27% (6 values) in ZrO2 and its alloys."], "members": [{"member": "Hf0.5Zr0.5O2", "r²SCAN+rVV10": 22.3, "r²SCAN": 22.9, "PBEsol": 23.6, "LDA": 22.3}, {"member": "HfO2", "r²SCAN+rVV10": 20.6, "r²SCAN": 21.2, "PBEsol": 21.9, "LDA": 20.8}, {"member": "ZrO2", "r²SCAN+rVV10": 24.3, "r²SCAN": 24.9, "PBEsol": 25.5, "LDA": 24.0}], "agreement": {"margin": 0.2, "all methods": {"on_each_member's_sign": {"agree": 3, "disagree": 0}, "on_each_pair's_order": {"agree": 3, "disagree": 0}}, "r²SCAN against r²SCAN+rVV10": {"on_each_member's_sign": {"agree": 3, "disagree": 0}, "on_each_pair's_order": {"agree": 3, "disagree": 0}, "mean_difference": 0.6, "mean_absolute_difference_as_percent_of_the_mean_size": 2.7, "mean_absolute_difference_in_changes_between_members_as_percent_of_their_mean_size": 0.0}, "PBEsol against r²SCAN+rVV10": {"on_each_member's_sign": {"agree": 3, "disagree": 0}, "on_each_pair's_order": {"agree": 3, "disagree": 0}, "mean_difference": 1.27, "mean_absolute_difference_as_percent_of_the_mean_size": 5.7, "mean_absolute_difference_in_changes_between_members_as_percent_of_their_mean_size": 2.7}, "LDA against r²SCAN+rVV10": {"on_each_member's_sign": {"agree": 3, "disagree": 0}, "on_each_pair's_order": {"agree": 3, "disagree": 0}, "mean_difference": -0.0333, "mean_absolute_difference_as_percent_of_the_mean_size": 0.7, "mean_absolute_difference_in_changes_between_members_as_percent_of_their_mean_size": 13.5}}}, {"quantity": "the polar phase's e33, in C/m²", "methods_and_checks": ["DFT, for one domain at 0 K, from structures that the learned potential PET-MAD proposed. Each functional has its own relaxations. Signs are for an axis along the polarisation, as counted from the fluorite structure. This quantity wasn't checked against measurements in HfO2 or ZrO2."], "members": [{"member": "Hf0.5Zr0.5O2", "r²SCAN+rVV10": -1.41, "r²SCAN": -1.22, "PBEsol": -1.34, "LDA": -1.55}, {"member": "HfO2", "r²SCAN+rVV10": -1.31, "r²SCAN": -1.16, "PBEsol": -1.26, "LDA": -1.42}, {"member": "ZrO2", "r²SCAN+rVV10": -1.56, "r²SCAN": -1.34, "PBEsol": -1.47, "LDA": -1.74}], "agreement": {"margin": 0.015, "all methods": {"on_each_member's_sign": {"agree": 3, "disagree": 0}, "on_each_pair's_order": {"agree": 3, "disagree": 0}}, "r²SCAN against r²SCAN+rVV10": {"on_each_member's_sign": {"agree": 3, "disagree": 0}, "on_each_pair's_order": {"agree": 3, "disagree": 0}, "mean_difference": 0.187, "mean_absolute_difference_as_percent_of_the_mean_size": 13.1, "mean_absolute_difference_in_changes_between_members_as_percent_of_their_mean_size": 28.0}, "PBEsol against r²SCAN+rVV10": {"on_each_member's_sign": {"agree": 3, "disagree": 0}, "on_each_pair's_order": {"agree": 3, "disagree": 0}, "mean_difference": 0.07, "mean_absolute_difference_as_percent_of_the_mean_size": 4.9, "mean_absolute_difference_in_changes_between_members_as_percent_of_their_mean_size": 16.0}, "LDA against r²SCAN+rVV10": {"on_each_member's_sign": {"agree": 3, "disagree": 0}, "on_each_pair's_order": {"agree": 3, "disagree": 0}, "mean_difference": -0.143, "mean_absolute_difference_as_percent_of_the_mean_size": 10.0, "mean_absolute_difference_in_changes_between_members_as_percent_of_their_mean_size": 28.0}}}, {"quantity": "the polar phase's d33 with its plane clamped, in pm/V", "methods_and_checks": ["DFT, for one domain at 0 K, from structures that the learned potential PET-MAD proposed. Each functional has its own relaxations. Signs are for an axis along the polarisation, as counted from the fluorite structure. This quantity wasn't checked against measurements in HfO2 or ZrO2."], "members": [{"member": "Hf0.5Zr0.5O2", "r²SCAN+rVV10": -2.08, "r²SCAN": -2.19, "PBEsol": -2.01, "LDA": -1.76}, {"member": "HfO2", "r²SCAN+rVV10": -1.8, "r²SCAN": -1.93, "PBEsol": -1.77, "LDA": -1.53}, {"member": "ZrO2", "r²SCAN+rVV10": -2.24, "r²SCAN": -2.31, "PBEsol": -2.11, "LDA": -1.87}], "agreement": {"margin": 0.05, "all methods": {"on_each_member's_sign": {"agree": 3, "disagree": 0}, "on_each_pair's_order": {"agree": 3, "disagree": 0}}, "r²SCAN against r²SCAN+rVV10": {"on_each_member's_sign": {"agree": 3, "disagree": 0}, "on_each_pair's_order": {"agree": 3, "disagree": 0}, "mean_difference": -0.103, "mean_absolute_difference_as_percent_of_the_mean_size": 5.1, "mean_absolute_difference_in_changes_between_members_as_percent_of_their_mean_size": 13.6}, "PBEsol against r²SCAN+rVV10": {"on_each_member's_sign": {"agree": 3, "disagree": 0}, "on_each_pair's_order": {"agree": 3, "disagree": 0}, "mean_difference": 0.0767, "mean_absolute_difference_as_percent_of_the_mean_size": 3.8, "mean_absolute_difference_in_changes_between_members_as_percent_of_their_mean_size": 22.7}, "LDA against r²SCAN+rVV10": {"on_each_member's_sign": {"agree": 3, "disagree": 0}, "on_each_pair's_order": {"agree": 3, "disagree": 0}, "mean_difference": 0.32, "mean_absolute_difference_as_percent_of_the_mean_size": 15.7, "mean_absolute_difference_in_changes_between_members_as_percent_of_their_mean_size": 22.7}}}, {"quantity": "the tetragonal phase's static permittivity normal to the film, with its fourfold axis at about 55° to the film's normal", "methods_and_checks": ["DFT, for one domain at 0 K, from structures that the learned potential PET-MAD proposed. Each functional has its own relaxations. Against measurements, the static permittivity of stress-free cells in r²SCAN+rVV10 had errors of −31 to +145% (8 values) in HfO2 and its alloys and −11 to +27% (6 values) in ZrO2 and its alloys."], "members": [{"member": "Hf0.5Zr0.5O2", "note": "In r²SCAN the tetragonal cell has distorted with the cell's own period, and only 65% of the Hf and Zr that could have eight bonds keep them. That can halve its permittivity. The other methods are in a less distorted form.", "r²SCAN+rVV10": 54.5, "r²SCAN": 65.8, "PBEsol": 54.7, "LDA": 55.2}, {"member": "HfO2", "note": "In every method the tetragonal cell has distorted with the cell's own period, and only 34 to 69% of the Hf and Zr that could have eight bonds keep them. That can halve its permittivity.", "r²SCAN+rVV10": 31.9, "r²SCAN": 31.4, "PBEsol": 33.0, "LDA": 40.3}, {"member": "ZrO2", "r²SCAN+rVV10": 56.6, "r²SCAN": 74.3, "PBEsol": 61.9, "LDA": 43.0}], "agreement": {"margin": 0.5, "all methods": {"on_each_member's_sign": {"agree": 3, "disagree": 0}, "on_each_pair's_order": {"agree": 2, "disagree": 1}}, "r²SCAN against r²SCAN+rVV10": {"on_each_member's_sign": {"agree": 3, "disagree": 0}, "on_each_pair's_order": {"agree": 3, "disagree": 0}, "mean_difference": 9.5, "mean_absolute_difference_as_percent_of_the_mean_size": 20.6, "mean_absolute_difference_in_changes_between_members_as_percent_of_their_mean_size": 73.7}, "PBEsol against r²SCAN+rVV10": {"on_each_member's_sign": {"agree": 3, "disagree": 0}, "on_each_pair's_order": {"agree": 3, "disagree": 0}, "mean_difference": 2.2, "mean_absolute_difference_as_percent_of_the_mean_size": 4.6, "mean_absolute_difference_in_changes_between_members_as_percent_of_their_mean_size": 20.6}, "LDA against r²SCAN+rVV10": {"on_each_member's_sign": {"agree": 3, "disagree": 0}, "on_each_pair's_order": {"agree": 2, "disagree": 1}, "mean_difference": -1.5, "mean_absolute_difference_as_percent_of_the_mean_size": 15.9, "mean_absolute_difference_in_changes_between_members_as_percent_of_their_mean_size": 89.1}}}, {"quantity": "the monoclinic phase's static permittivity normal to the film, with its long axis (when stress-free) at about 55° to the film's normal, its twofold axis at about 55° to the film's normal and the normal within its acute angle", "methods_and_checks": ["DFT, for one domain at 0 K, from structures that the learned potential PET-MAD proposed. Each functional has its own relaxations. Against measurements, the static permittivity of stress-free cells in r²SCAN+rVV10 had errors of −31 to +145% (8 values) in HfO2 and its alloys and −11 to +27% (6 values) in ZrO2 and its alloys."], "members": [{"member": "Hf0.5Zr0.5O2", "note": "In every method the monoclinic cell lies 31 to 38% of the way from the pure phase to the tetragonal phase, so its permittivity can be far from an undistorted one's.", "r²SCAN+rVV10": 21.8, "r²SCAN": 22.0, "PBEsol": 22.3, "LDA": 21.9}, {"member": "HfO2", "note": "In every method the monoclinic cell lies 26 to 29% of the way from the pure phase to the tetragonal phase, so its permittivity can be far from an undistorted one's.", "r²SCAN+rVV10": 20.4, "r²SCAN": 20.6, "PBEsol": 21.2, "LDA": 20.4}, {"member": "ZrO2", "note": "In every method the monoclinic cell lies 37 to 45% of the way from the pure phase to the tetragonal phase, so its permittivity can be far from an undistorted one's.", "r²SCAN+rVV10": 23.0, "r²SCAN": 22.3, "PBEsol": 22.9}], "agreement": {"margin": 0.2, "all methods": {"on_each_member's_sign": {"agree": 3, "disagree": 0}, "on_each_pair's_order": {"agree": 3, "disagree": 0}}, "r²SCAN against r²SCAN+rVV10": {"on_each_member's_sign": {"agree": 3, "disagree": 0}, "on_each_pair's_order": {"agree": 3, "disagree": 0}, "mean_difference": -0.1, "mean_absolute_difference_as_percent_of_the_mean_size": 1.7, "mean_absolute_difference_in_changes_between_members_as_percent_of_their_mean_size": 34.6}, "PBEsol against r²SCAN+rVV10": {"on_each_member's_sign": {"agree": 3, "disagree": 0}, "on_each_pair's_order": {"agree": 3, "disagree": 0}, "mean_difference": 0.4, "mean_absolute_difference_as_percent_of_the_mean_size": 2.1, "mean_absolute_difference_in_changes_between_members_as_percent_of_their_mean_size": 34.6}, "LDA against r²SCAN+rVV10": {"on_each_member's_sign": {"agree": 2, "disagree": 0}, "on_each_pair's_order": {"agree": 1, "disagree": 0}, "mean_difference": 0.05, "mean_absolute_difference_as_percent_of_the_mean_size": 0.2, "mean_absolute_difference_in_changes_between_members_as_percent_of_their_mean_size": 7.1}}}]}